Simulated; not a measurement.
{"formula": "DyNiBi", "space_group": "F-43m", "property": "point defect", "of": {"defect": "Te on Bi's site"}, "method": {"name": "HSE06 supercell at one k-point, with the atoms held where r²SCAN left them after a search in PBEsol, and corrected for its size", "program": "VASP 6.6.1, with our DFT code for the band gap and the permittivities, our DFT code for the step to the valence-band top, and pydefect 0.10.1 for the correction", "known_error": "Twenty donors' levels were 0.13 eV from measured ones on average, but the eight deeper than 0.1 eV were 0.3 off and the worst 1.2. Any check of this hybrid's levels against measurement, here or in the notes, used r²SCAN's step from the supercell's highest filled level to the valence-band top. None was repeated with the hybrid's own step, which is used here. That step is calculated in our DFT code, and is taken to be the same in VASP."}, "notes": ["Charges from +1 to −1 were calculated, in a supercell of 48 atoms whose images lie 11.1 Å apart. There, at one mean-value k-point, away from Γ, VASP relaxed ten defect structures with PBEsol, and then, with r²SCAN, the best at each charge that the defect held. A relaxation stops, often at its first step in the second functional, once it is predicted to gain under 4 meV more in the first or 8 meV in the second, and that gain is counted. One that runs out of steps may have up to 50 meV left. The size correction (after Kumagai and Oba) uses a static permittivity of 23.", "Only the nearest neighbours are listed, so longer bonds may be left out.", "A shallow level's depth isn't the hybrid's own, since the model takes its mass and permittivity from the study in r²SCAN.", "The remaining notes are on the crystal's structure and ground state.", "Dy is calculated as trivalent, with its 4f electrons held in the core, so their moment and levels are left out. Its PAW file is pslibrary's, regenerated with an added f projector that was set by agreement with VASP.", "Without spin–orbit coupling, the gap in r²SCAN of a compound of Pb, Bi or Po can be far wider than the real one, as it is in PbTe and Bi₂Te₃.", "The ground state's values with spin–orbit coupling are our DFT code's without it, plus the changes that VASP finds in r²SCAN, since our DFT code can't add it with our PAW files that hold 4f electrons in the core."], "caution": "Some of these results are doubtful; see the notes after them.", "values": {"host_band_gap_eV": 0.31, "stable_charges": null, "transition_levels": [{"charges": "+1/0", "above_valence_band_eV": 0.29, "below_conduction_band_eV": 0.02, "kind": "shallow donor"}]}, "structure": {"cell": {"a": 6.428}, "sites": [["Dy", "4a", 0, 0, 0], ["Ni", "4c", 0.25, 0.25, 0.25], ["Bi", "4b", 0.5, 0.5, 0.5]], "relaxed_in": "r²SCAN", "starting_structure": "a calculated one from the Materials Project"}, "ground_state": {"method": "r²SCAN", "program": "our DFT code", "energy_above_hull_meV_per_atom": 0, "magnetic_order_without_4f_moments": "none"}, "notes_on_the_results": {"notes": ["VASP then ran HSE06 on two of the defect's structures and on the perfect cell, with the atoms held. Those are the states that were stable in r²SCAN or might become so, and the hybrid hasn't tested any other charge. The valence-band top is the perfect cell's highest level, moved by HSE06's own step from its k-point to the true top, and the gap of 0.3 eV is HSE06's by our DFT code. These values leave out spin–orbit coupling, which narrows the ground state's gap by 0.06 eV. The 4f electrons of Dy are held in the core, so any band edge, level or trapping that they would bring is left out. The step from the perfect cell's highest filled level to the valence-band top is 0.63 eV, by two HSE06 runs in our DFT code on r²SCAN's structures: the perfect supercell at its one k-point, and the crystal's own cell on a k-mesh. Having only one k-point shifts that level, usually downwards through the exact exchange, and counting the step from it cancels that error.", "The level (+1/0) is shallow: no deeper state of its electron was found, and a hydrogen-like model with a calculated band mass of 0.69 free-electron masses binds it by roughly 0.018 eV.", "Counting from the valence-band top, the study from r²SCAN's energies, in the same gap, has (+1/0) shallow, about 0.018 eV from the conduction-band bottom by a hydrogen-like model.", "At a charge of +1, it has 4 Ni at 2.72 Å and 6 Dy at 3.22 Å, where Bi had 4 Ni at 2.78 Å and 6 Dy at 3.21 Å.", "In HSE06 some of the charge is in a band at a charge of 0, so that state is left out.", "This method can miss carriers that trap themselves on low-spin Co in its oxides, so it may miss one on Ni here, and a shallow level may in truth be deep. At a charge of −1 the extra electrons spread widely from each of the search's usual starting structures that settled in PBEsol, whose conduction band lies too low. So four distorted starting structures were relaxed again at a k-point where that band lies 0.57 eV higher. None gave a settled structure with those electrons localised in the gap. A DX centre isn't ruled out.", "These further numbers aren't settled. A state at a charge of 0 isn't counted, since some of the charge is in a band. If it is counted, then by HSE06's own states, at +1 and 0, (+1/0) lies 0.09 eV above the valence-band top. The energy of so spread an electron depends on the cell. At its one k-point, the perfect crystal's lowest empty level lies 0.05 eV above the conduction-band bottom, and the electron gains up to 0.12 eV by exchange with itself.", "This study doesn't settle the stable charges, so no value is given for them.", "The remaining notes are on the crystal's structure and ground state.", "The ground state's band edges weren't searched for again with spin–orbit coupling, so its gap with that may be too wide."]}, "run_times": {"this_property": ["Our DFT code, r²SCAN single point (3 atoms, 5×5×5 k-mesh): 4 s on 4 vCPUs (AMD EPYC).", "Our DFT code, HSE06 single point (3 atoms, 6×6×6 k-mesh): 25 s on 16 vCPUs (AMD EPYC).", "Our DFT code, r²SCAN single point with band energies (3 atoms, 7×7×7 k-mesh, bands at 4 k-points): 6 s on 4 vCPUs (AMD EPYC).", "Our DFT code, r²SCAN DFPT Γ-point phonons, permittivity and Born charges with their ground state (3 atoms, 7×7×7 k-mesh, 10×10×10 non-uniform k-mesh for the field's response in a reduced basis): 2.0 min on 4 vCPUs (AMD EPYC).", "pydefect, finite-size charge corrections, 10 runs: 2 to 3 s each on 4 vCPUs, summing to 24 s.", "Our DFT code, HSE06 single point of the perfect supercell for the step to the valence-band top (48 atoms, 1 k-point): 22 s on 16 vCPUs (Intel Xeon).", "Our DFT code, HSE06 single point with band edges for the step to the valence-band top (3 atoms, 392 k-points): 12 s on 16 vCPUs (Intel Xeon).", "Its runs, timed or not, include those on the perfect crystal, and the semilocal search for the defect's structures."]}}